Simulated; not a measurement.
{"step": "Al(Me-amd)Cl2* → AlCl2* + Me-amd*", "abbreviations": {"Me-amd": "N,N'-dimethylacetamidinate, C4H9N2"}, "face": "NiAl(100)", "about": "Part of a network of reactions for the thermal atomic layer deposition of NiAl on itself. The slab was cut from the crystal at rev-vdW-DF2's lattice (a = 2.881 Å), and is 8.6 Å thick, with its lowest 57% of atoms held and Al outermost. In rev-vdW-DF2 its surface energy is 26% above that of the lowest face that was tried, (110), at chemical potentials midway between those of the film's equilibria with its two neighbouring solids. In rev-vdW-DF2's tests of this slab with Cl, CO and an adatom, a finer k-mesh than the energies' moved an energy of adsorption by up to 0.02 eV (1.4%), a wider cell (where the site was the same) by 0.007 eV (0.4%), and more held layers by 0.03 eV (1.9%), where the percentages are of those energies' mean size.", "method": "Plane-wave PAW DFT in our DFT code. rev-vdW-DF2 made the structures and vibrations, from starts that learned potentials proposed, and r²SCAN+rVV10, optB88-vdW and RPBE are single points on those structures. optB88-vdW is close kin to rev-vdW-DF2, so their agreement shows little, and RPBE has no dispersion, so it binds large fragments too weakly. A star marks what is adsorbed. Each fragment is alone in its cell on a clean face, where a film that grows is crowded and rough. Energies are electronic, with no zero-point energy unless they say so. The slab is Al48Ni36, with its lowest 48 atoms held, in a cell of 1.00 nm² by 27.5 Å, with a dipole correction. Its k-mesh is 2×2 shifted for structures and 3×3 shifted for energies, which are extrapolated from a Gaussian smearing of 0.2 eV. Each energy had a search for lower electronic states. rev-vdW-DF2's also tested for a magnet, and the other methods have spin only where it found one. Wavenumbers are with the slab held still, so by the reduced mass the stretch of a bond to one of its atoms is too low, by up to about half where that atom is much the lighter. Reactants and products are each at their lowest found, and apart, from runs that aren't among those timed here. Free molecules and solids were relaxed in rev-vdW-DF2 too, in cells and meshes of their own, and each method has one cutoff for them and the slab. Atoms count as bonded within 1.22 times the sum of their covalent radii plus 0.1 Å, and hollows of different stacking aren't told apart.", "search": "The learned potential PET-MAD began 32 scans, and refined the lowest, which it also tried at 24 other places. Another learned potential climbed from 32 copies of the lowest tops. A second search began from a low pose of Al(Me-amd)Cl2* that DFT had relaxed, and DFT also tried pulling that apart. DFT tried 1 of the lowest paths, and a lower one may exist. Moves between sites and conformers are taken to be faster than the step. One calculator jumped between all these structures, which is the likely cause of any warning on its trajectory's energy.", "known_errors": ["Against 15 barriers of small molecules on Ru, Rh, Ir and NiAl, derived from measurements (three are those of functionals that match molecular beams, one of them RPBE), the mean absolute error was 0.41 eV (46% of the mean size) in rev-vdW-DF2, 0.50 (55%) in r²SCAN+rVV10, 0.35 (39%) in optB88-vdW and 0.16 (18%) in RPBE. On average rev-vdW-DF2 put the 7 from the gas 0.56 eV (77%) too low, the 5 splittings on the surface 0.29 eV (31%) too low and the 3 recombinations 0.28 eV (22%) too high. In rev-vdW-DF2, 29 differences between them of over 0.2 eV (0.87 on average) were 58% off, and 86% had the right sign. So rev-vdW-DF2 missed our pass mark (0.2 eV and 25%, with differences under 50% off and 85% right in sign). RPBE met it. Trends between faces are barely tested. No measured case had a halogen, a precursor or a large ligand, or was on Mo or a silicide.", "In all 26 whole reactions that were checked against tabulated enthalpies (of metal halides, carbonyls and RuO₄), all four methods put the way from the gaseous precursor to the film too far uphill, by a mean 1.6 to 1.9 eV a molecule (47% to 57% of the mean size). Their spread doesn't show this error, and how it's shared among the steps is unknown.", "A random 162 steps were searched again on PET-MAD alone, about three times as hard and from another seed. In rev-vdW-DF2 its top was over 0.1 eV lower (about 14% of a typical barrier) in 24, and that much higher in 11. Only 10 of the lower ones were converged saddles that lead to the products, and those were at most 0.5 eV lower.", "As a test of the program alone, VASP made r²SCAN+rVV10 single points on the same structures for 1099 steps of smaller fragments without spin. Its barriers differed from our DFT code's by a mean 0.004 eV (0.6% of their mean size), and by at most 0.03."], "outcome": "The top is a saddle that was converged on DFT's forces, with a negative curvature along its mode. DFT relaxations from its two sides gave the structures before and after it. Those could stop at 0.05 eV/Å, so either may be a shelf and no true minimum.", "top_above_the_reactants_eV": {"rev-vdW-DF2": 0.73, "r²SCAN+rVV10": 0.82, "optB88-vdW": 0.75, "RPBE": 0.45, "range": "0.37 eV, 54% of their mean size (0.09 eV without RPBE)"}, "top_above_the_free_molecule_eV": {"rev-vdW-DF2": -2.77, "r²SCAN+rVV10": -2.91, "optB88-vdW": -2.87, "RPBE": -1.06, "range": "1.85 eV, 77% of their mean size (0.14 eV without RPBE)", "signs": "agree"}, "reaction_energy_eV": {"rev-vdW-DF2": 0.42, "r²SCAN+rVV10": 0.58, "optB88-vdW": 0.4, "RPBE": 0.1, "range": "0.48 eV, 128% of their mean size (0.18 eV without RPBE)", "signs": "agree"}, "rates": {"about": "By transition-state theory, at kT/h over the highest in free energy of the top and the two sides, with no tunnelling, diffusion or count of equivalent paths. Where two fragments meet, a constant is per site, and is to be multiplied by both coverages. The adsorbate's atoms vibrate harmonically on a rigid slab, with imaginary modes and those under 50 cm⁻¹ raised to that, which understates the entropy of what is loosely bound.", "°C": [200, 300, 400], "forward": {"rev-vdW-DF2_zero_point_change_to_the_top_eV": 0.01, "rev-vdW-DF2_prefactor_over_the_top_at_300_°C_per_s": "9.1e+13", "log10_rate_constant_per_s": {"rev-vdW-DF2": [6.0, 7.4, 8.4], "r²SCAN+rVV10": [5.0, 6.6, 7.7], "optB88-vdW": [5.8, 7.2, 8.3], "RPBE": [9.0, 9.9, 10.5], "range": [4.0, 3.3, 2.8], "range_without_RPBE": [1.0, 0.8, 0.7]}}, "backward": {"rev-vdW-DF2_zero_point_change_to_the_top_eV": 0.05, "rev-vdW-DF2_prefactor_over_the_top_at_300_°C_per_s": "7.0e+12", "log10_rate_constant_per_s": {"rev-vdW-DF2": [9.1, 9.7, 10.2], "r²SCAN+rVV10": [9.7, 10.2, 10.6], "optB88-vdW": [8.6, 9.3, 9.9], "RPBE": [8.5, 9.3, 9.8], "range": [1.2, 0.9, 0.8], "range_without_RPBE": [1.1, 0.9, 0.7]}}, "from_the_gas": {"about": "Of an ideal gas that is trapped at every collision, and then either leaves or takes this step, on 15 sites a nm².", "collisions_per_site_and_s_at_10_Pa": [6000.0, 5400.0, 5000.0], "log10_chance_per_collision": {"rev-vdW-DF2": [0.0, 0.0, 0.0], "r²SCAN+rVV10": [0.0, 0.0, 0.0], "optB88-vdW": [0.0, 0.0, 0.0], "RPBE": [0.0, 0.0, -0.3], "range": [0.0, 0.0, 0.3], "range_without_RPBE": [0.0, 0.0, 0.0]}}}, "in_rev-vdW-DF2": {"apart": {"Al(Me-amd)Cl2*": "Al to 2 Al; N to 1 Al; C to 1 Al; N to 2 Al; Cl to 1 Al", "AlCl2*": "Al to 2 Al; Cl to 1 Al", "Me-amd*": "N to 2 Al (×2); C to 1 Al"}, "along_the_path": {"before": {"eV_against_the_top_on_the_structures_mesh": -0.08, "parting_Al1–N6_Å": 2.15, "bonded": "Al to 1 Al; N to 1 Al (×2); Cl to 1 Al"}, "top": {"eV_against_the_top_on_the_structures_mesh": 0.0, "parting_Al1–N6_Å": 2.76, "bonded": "Al to 1 Al; N to 1 Al (×2); Cl to 1 Al"}, "after": {"eV_against_the_top_on_the_structures_mesh": -0.47, "parting_Al1–N6_Å": 4.19, "bonded": "Al to 2 Al; N to 1 Al (×2); Cl to 1 Al"}}, "at_the_top": {"bonds_to_the_slab_Å": {"Al1–Al(s)": [2.5], "N6–Al(s)": [1.98], "N12–Al(s)": [1.96], "Cl17–Al(s)": [2.42]}, "own_bonds_Å": {"C2–N6": 1.48, "N6–C7": 1.36, "C7–C8": 1.51, "C7–N12": 1.33, "N12–C13": 1.47, "Al1–Cl17": 2.32, "Al1–Cl18": 2.15}, "bader_charge_e": -1.75, "bader_charges_e": {"Al1": 0.94, "C2": 0.29, "N6": -1.38, "C7": 0.98, "C8": 0.01, "N12": -1.36, "C13": 0.31, "Cl17": -0.89, "Cl18": -0.82}, "work_function_eV": {"clean": 4.22, "with_it": 3.69}, "largest_move_of_a_slab_atom_Å": 0.14, "wavenumbers_cm-1": "87i 48 56 71 99 103 108 124 140 150 167 189 212 231 237 248 275 314 326 375 454 497 520 553 620 819 955 1005 1021 1080 1090 1102 1121 1137 1336 1357 1372 1403 1411 1428 1429 1434 1445 1466 1498 2896 2901 2947 2949 2954 3002 3018 3026 3073", "structure_Å": "Al1 0.00 0.00 2.38; C2 -3.28 0.41 2.81; H3 -4.33 0.73 2.79; H4 -2.94 0.29 3.85; H5 -3.23 -0.59 2.35; N6 -2.41 1.32 2.04; C7 -2.06 2.49 2.64; C8 -2.54 2.76 4.04; H9 -1.93 2.22 4.78; H10 -2.49 3.83 4.28; H11 -3.58 2.43 4.16; N12 -1.29 3.38 2.01; C13 -0.71 4.47 2.81; H14 -0.36 4.11 3.79; H15 -1.42 5.31 2.94; H16 0.17 4.86 2.28; Cl17 1.48 1.78 2.41; Cl18 -0.28 -0.40 4.47; Al(s) -0.16 -0.61 -0.04; Al(s) -2.53 1.09 0.08; Al(s) -1.01 3.46 0.07; Al(s) 1.44 1.85 -0.01"}}, "notes": ["No barrier was sought between the gas and its adsorbed state."], "notes_on_the_results": {"doubts": ["The minimum just after the top lies 0.25 eV below the products apart, so the way back from there is that much higher."]}, "run_times": ["a search for a fragment's poses with the learned potential PET-MAD (102 atoms): 1,337 s on 16 vCPUs (AMD EPYC).", "a search for a step's saddles with the learned potential PET-MAD, 2 runs (102 atoms): 982 to 1,196 s each on 16 vCPUs (AMD EPYC, Intel Xeon).", "rev-vdW-DF2 search for a saddle and its ends in our DFT code, with the learned potential PET-MAD choosing the steps, 3 runs (102 atoms): 680 to 905 s each on 16 vCPUs (AMD EPYC, Intel Xeon).", "rev-vdW-DF2 relaxation of a slab in our DFT code (84 atoms): 53 s on 16 vCPUs (Intel Xeon).", "rev-vdW-DF2 single point on a slab in our DFT code, with a search for lower electronic states, 3 runs (84 to 102 atoms): 37 to 359 s each on 16 vCPUs (AMD EPYC, Intel Xeon).", "r²SCAN+rVV10 single point on a slab in our DFT code, with a search for lower electronic states, 2 runs (84 to 102 atoms): 130 to 137 s each on 16 vCPUs (AMD EPYC).", "optB88-vdW single point on a slab in our DFT code, with a search for lower electronic states, 2 runs (84 to 102 atoms): 73 to 77 s each on 16 vCPUs (AMD EPYC, Intel Xeon).", "RPBE single point on a slab in our DFT code, with a search for lower electronic states, 2 runs (84 to 102 atoms): 43 to 44 s each on 16 vCPUs (AMD EPYC, Intel Xeon).", "searches for saddles and their ends with a learned potential, and not DFT (102 atoms): 26 s on one shared H100.", "rev-vdW-DF2 force constants of an adsorbate by finite differences in our DFT code, 3 runs (102 atoms): 510 to 861 s each on 16 vCPUs (AMD EPYC, Intel Xeon)."]}